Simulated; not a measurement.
{"formula": "Ta5Co", "space_group": "Cmmm", "property": "plasma frequency and Fermi velocity", "method": {"name": "r²SCAN", "program": "The DFT code and BoltzTraP2 26.3.1", "known_error": "In our tests on 28 metals, its plasma frequencies missed the measured ones by 13% in the median and were mostly too high, most of all in the magnets Fe and FeSn, at 1.7 and 2.6 times the measured."}, "notes": ["BoltzTraP2 interpolated the bands from 860 irreducible k-points. The sums over the Fermi surface are at 300 K, without spin–orbit coupling. The plasma frequency is Drude's, unscreened. All electrons are taken to have one mean free path λ, which isn't calculated. Correlations that make electrons heavier are left out.", "These are the figures of the magnetic order that is given, and can change much with that order.", "The remaining notes are on the crystal's structure and ground state.", "r²SCAN puts the magnetic metals Cr, Fe and Co too low in energy beside many of their compounds, so one that has been made can seem unstable, most of all where that element is among its competing phases.", "r²SCAN can give a metal moments that are too large, or that the real one lacks, and can choose the wrong order."], "caution": "The crystal's structure or ground state is in some doubt; see the notes after the results.", "structure": {"cell": {"a": 4.623, "b": 13.466, "c": 3.249}, "sites": [["Ta", "2a", 0, 0, 0], ["Ta", "4i", 0, 0.3408, 0], ["Ta", "4j", 0, 0.1668, 0.5], ["Co", "2c", 0.5, 0, 0.5]], "relaxed_in": "r²SCAN", "starting_structure": "a calculated one from the Alexandria database"}, "values": {"plasma_frequency_eV": 5.49, "rms_fermi_velocity_1e5_m_per_s": 4.6, "resistivity_times_mean_free_path_1e-16_ohm_m2": 8.29, "lowest_plasma_frequency_eV": 4.83, "highest_plasma_frequency_eV": 6.44, "resistivity_times_mean_free_path_along_best_axis_1e-16_ohm_m2": 6.09, "resistivity_times_mean_free_path_along_worst_axis_1e-16_ohm_m2": 10.2, "spin_polarisation_of_current_percent": -10}, "ground_state": {"method": "r²SCAN", "program": "dft", "energy_above_hull_meV_per_atom": 96, "magnetic_order": "ferromagnetic"}, "notes_on_the_results": {"notes": ["The plasma frequency is 6.44 eV along c, 5.05 along a and 4.83 along b, with a root mean square of 5.49.", "The resistivity times λ is 6.09 × 10⁻¹⁶ Ω m² along c, 10.1 along a and 10.2 along b, with a harmonic mean of 8.29.", "The mean plasma frequency is 3.68 eV for the majority spin and 4.07 eV for the minority spin, which add in squares. In these sums the two spins have 0.53 and 0.39 states per eV and atom, with root-mean-square velocities of 4.07 and 5.24 × 10⁵ m/s. With one relaxation time, the current's spin polarisation is 10%, in favour of the minority spin.", "The remaining notes are on the crystal's structure and ground state.", "A non-collinear magnetic order, of which none was calculated, is likely to be lower."]}, "run_times": {"this_property": ["r²SCAN single point with band energies, 5 runs (6 atoms, 864 k-points, spin-polarised): from 12 s (bands at 132 k-points) to 46 s (bands at 336 k-points) on 16 vCPUs (Intel Xeon), summing to 2.7 min.", "BoltzTraP2, band interpolation and Boltzmann transport, 3 runs (6 atoms): from 13 s (13 bands, 132 irreducible k-points) to 20 s (14 bands, 860 irreducible k-points) on 4 vCPUs (AMD EPYC), summing to 49 s.", "Together these used 46 vCPU-minutes."]}}